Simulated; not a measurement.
{"material": "Sr₀.₅Pb₀.₅Sn₀.₂₅Ge₀.₇₅O₃/CaHf₀.₅Sn₀.₅O₃ on KTaO₃(001)", "family": "junctions of perovskite oxides", "design": {"substrate": "KTaO3", "face": "001", "first": "Sr0.5Pb0.5Sn0.25Ge0.75O3", "second": "CaHf0.5Sn0.5O3"}, "junction": "Sr₀.₅Pb₀.₅Sn₀.₂₅Ge₀.₇₅O₃/CaHf₀.₅Sn₀.₅O₃ on KTaO₃(001)", "structure": "perovskite", "substrate": "KTaO₃", "face": "(001)", "method": {"program": "dft", "version": "0.2.0 for most permittivities and relaxations of superlattices", "settings": "PAW at 520 eV. Each layer is relaxed in r²SCAN as a strained bulk crystal. Its band edges are those of a dielectric-dependent hybrid, which is PBE0 with its share of exact exchange set once to the inverse of the layer's electronic permittivity in r²SCAN. r²SCAN adds the shifts from a finer k-mesh and from spin–orbit coupling. The potentials at the atoms of an r²SCAN superlattice line up the two layers, whose middles are held while the interfaces relax, and the barriers are the mean of its two interfaces'."}, "check_against_measurements": {"summary": "The barrier for holes was compared with five measured junctions (Schafranek et al., 2011; Treske et al., 2015; Baniecki et al., 2017; Kim et al., 2019; Hoffmann et al., 2026), which are too few for a verdict. Two of the five are photoemission values that their authors think 0.3 and 0.4 eV too small, and two more junctions were left out since laboratories disagree. Its mean error was 0.58 eV in a value, more than the measured values' mean size of 0.34 eV, and 0.43 eV in a change between two junctions, which beats predicting no change (0.73 eV) only through one of the five. Two barriers calculated as 1.1 eV were measured as 0.16 and 0.30 eV, and one calculated as −0.54 eV as 0.15 eV. HSE06, which hadn't been chosen beforehand, did better on the same five, with 0.37 eV in a value and 0.16 eV in a change. The barrier for electrons did worse than predicting no change, with a mean error of 1.2 eV on six junctions, whose values were derived from valence offsets and gaps, or from tunnelling fits that their authors call underestimates (Kim et al., 2017 and 2019; Cho et al., 2021). Alloys and the gaps are unchecked.", "properties": {"barrier for holes": {"bar": "missed, with too few cases, an error in a change of 0.43 eV, against a bar of 0.35 and 0.73 for predicting no change, and an error in a value of 0.58 eV, against a bar of 0.17", "least_change_taken_as_resolved": "0.75 eV"}}, "failed": {"barrier for electrons": "an error in a change of 0.83 eV, against a bar of 0.13 and 0.27 for predicting no change"}}, "warnings": "An alloy is one small ordered cell, the interfaces are undoped, and the atoms don't vibrate. Whether a layer could be grown, or would relax its strain, separate or take another structure, is untested. Each bulk layer keeps a centre of inversion, so a ferroelectric is calculated unpolarised. The superlattice's free planes can polarise. In five junctions with a titanate, barring their moves in the plane changed the r²SCAN line-up by up to 0.05 eV. Relaxed in the DFT code's r²SCAN, eleven alloys' lattice constants lay from 0.1% below to 0.8% above the interpolated ones, so an alloy's strains can be out by that much. Two B cations in equal amounts are in rock-salt order, whose gap may be far from a random alloy's. The layers share an AO plane at one interface and a BO₂ plane at the other, and the barriers are the mean of the two. Those planes leave no charge even where the cations' valences differ, so any electron gas is left out.", "definitions": "The barrier for electrons is the second layer's conduction edge less the first's, and that for holes is the first's valence edge less the second's. Of the four methods, the last is the result, and the only one that the check against measurements speaks of. The substrate only sets the lattice in the plane. Strain is positive under tension, against a lattice that in an alloy is interpolated linearly between calculated ones.", "barriers_from_the_first_layer_into_the_second_eV": {"r²SCAN": {"electrons": 3.403, "holes": 0.65}, "HSE06": {"electrons": 3.563, "holes": 0.853}, "dielectric-dependent hybrid": {"electrons": 3.761, "holes": 1.175}, "that hybrid with spin–orbit coupling": {"electrons": 3.774, "holes": 1.163}}, "calculated_alignment": "straddling (type I)", "layers": [{"material": "Sr₀.₅Pb₀.₅Sn₀.₂₅Ge₀.₇₅O₃", "is_an_ordered_model_of_an_alloy": true, "strains_along_the_cell_vectors_in_the_plane_percent": [2.81, 2.81], "principal_strains_in_the_plane_percent": [2.81, 2.81], "strain_along_the_growth_percent": -1.95, "mean_bonds_A": {"Sn–O": 2.06, "Ge–O": 1.943}, "mean_B_O_B_angles_degrees": {"in the plane": 171.1, "across the plane": 167.4}, "electronic_permittivity_r2scan": 5.14, "share_of_exact_exchange": 0.194, "orbitals_of_the_edges_r2scan": {"valence": {"O 2p": 0.773, "Ge 4p": 0.006, "Pb 6s": 0.212}, "conduction": {"O 2s": 0.149, "O 2p": 0.302, "Sn 5s": 0.155, "Ge 4s": 0.379, "Pb 6s": 0.012}}, "gap_eV": {"r²SCAN": 1.014, "HSE06": 1.625, "dielectric-dependent hybrid": 1.88, "that hybrid with spin–orbit coupling": 1.859}, "structure_before_relaxing_A": {"symbols": ["O", "O", "O", "O", "O", "O", "O", "O", "O", "O", "O", "O", "Sn", "Ge", "Ge", "Ge", "Sr", "Pb", "Sr", "Pb"], "cell": [[5.643, 0.0, 0.0], [0.0, 5.643, 0.0], [0.0, 0.0, 7.6342]], "positions": [[1.269675, 1.551825, -0.19087], [4.091175, 1.269675, 0.19087], [1.551825, 4.373325, -0.19087], [4.373325, 4.091175, 0.19087], [0.282128, 0.0, 1.90855], [2.539372, 2.8215, 1.90855], [1.269675, 1.551825, 4.00797], [4.091175, 1.269675, 3.62623], [1.551825, 4.373325, 4.00797], [4.373325, 4.091175, 3.62623], [-0.282128, 0.0, 5.72565], [3.103628, 2.8215, 5.72565], [0.0, 0.0, 0.0], [2.8215, 2.8215, 0.0], [0.0, 0.0, 3.8171], [2.8215, 2.8215, 3.8171], [2.8215, 0.0, 1.90855], [0.0, 2.8215, 1.90855], [2.8215, 0.0, 5.72565], [0.0, 2.8215, 5.72565]]}, "structure_after_relaxing_A": {"symbols": ["O", "O", "O", "O", "O", "O", "O", "O", "O", "O", "O", "O", "Sn", "Ge", "Ge", "Ge", "Sr", "Pb", "Sr", "Pb"], "cell": [[5.643, 0.0, 0.0], [0.0, 5.643, 0.0], [0.000664, -0.000208, 7.610717]], "positions": [[1.498238, 1.438044, 7.460204], [4.144925, 1.437709, 0.149585], [1.49874, 4.205083, 7.461132], [4.145426, 4.204748, 0.150514], [0.223412, 0.000491, 2.002848], [2.624174, 2.820677, 1.941016], [1.42515, 1.400935, 3.960606], [4.218891, 1.401093, 3.650977], [1.424773, 4.241699, 3.95974], [4.218514, 4.241857, 3.650112], [5.420253, -0.000699, 5.607869], [3.01949, 2.822115, 5.669701], [0.0, -0.0, -0.0], [2.8215, 2.8215, -0.0], [0.000332, -0.000104, 3.805359], [2.821832, 2.821396, 3.805359], [2.801832, 0.00011, 1.941639], [-0.055196, 2.82153, 1.978301], [2.841832, -0.000318, 5.669078], [0.05586, 2.821262, 5.632416]]}}, {"material": "CaHf₀.₅Sn₀.₅O₃", "is_an_ordered_model_of_an_alloy": true, "strains_along_the_cell_vectors_in_the_plane_percent": [0.46, 0.46], "principal_strains_in_the_plane_percent": [0.46, 0.46], "strain_along_the_growth_percent": -0.31, "mean_bonds_A": {"Hf–O": 2.08, "Sn–O": 2.067}, "mean_B_O_B_angles_degrees": {"in the plane": 148.2, "across the plane": 145.9}, "electronic_permittivity_r2scan": 3.94, "share_of_exact_exchange": 0.254, "orbitals_of_the_edges_r2scan": {"valence": {"O 2p": 0.982, "Sn 4d": 0.005}, "conduction": {"O 2s": 0.286, "O 2p": 0.129, "Hf 5s": 0.005, "Hf 6s": 0.106, "Sn 5s": 0.211, "Ca 3s": 0.01, "Ca 4s": 0.253}}, "gap_eV": {"r²SCAN": 5.067, "HSE06": 6.042, "dielectric-dependent hybrid": 6.816, "that hybrid with spin–orbit coupling": 6.796}, "structure_before_relaxing_A": {"symbols": ["O", "O", "O", "O", "O", "O", "O", "O", "O", "O", "O", "O", "Hf", "Sn", "Sn", "Hf", "Ca", "Ca", "Ca", "Ca"], "cell": [[5.643, 0.0, 0.0], [0.0, 5.643, 0.0], [0.0, 0.0, 7.921021]], "positions": [[1.269675, 1.551825, -0.198041], [4.091175, 1.269675, 0.198041], [1.551825, 4.373325, -0.198041], [4.373325, 4.091175, 0.198041], [0.282127, 0.0, 1.980255], [2.539373, 2.8215, 1.980255], [1.269675, 1.551825, 4.158552], [4.091175, 1.269675, 3.762469], [1.551825, 4.373325, 4.158552], [4.373325, 4.091175, 3.762469], [-0.282127, 0.0, 5.940766], [3.103627, 2.8215, 5.940766], [0.0, 0.0, 0.0], [2.8215, 2.8215, 0.0], [0.0, 0.0, 3.960511], [2.8215, 2.8215, 3.960511], [2.8215, 0.0, 1.980255], [0.0, 2.8215, 1.980255], [2.8215, 0.0, 5.940766], [0.0, 2.8215, 5.940766]]}, "structure_after_relaxing_A": {"symbols": ["O", "O", "O", "O", "O", "O", "O", "O", "O", "O", "O", "O", "Hf", "Sn", "Sn", "Hf", "Ca", "Ca", "Ca", "Ca"], "cell": [[5.643, 0.0, 0.0], [0.0, 5.643, 0.0], [-0.017497, 0.0, 7.917989]], "positions": [[1.127036, 1.681454, 7.491855], [3.951197, 1.142487, 0.411203], [1.674306, 4.500513, 7.506786], [4.498466, 3.961546, 0.426134], [0.567192, 0.202986, 1.988811], [2.245559, 3.024486, 1.970184], [1.120948, 1.679013, 4.370197], [3.957285, 1.140046, 3.53286], [1.668218, 4.502954, 4.385128], [4.504555, 3.963987, 3.547792], [5.05831, -0.202986, 5.929178], [3.379944, 2.618514, 5.947805], [-0.0, -0.0, -0.0], [2.8215, 2.8215, 0.0], [-0.008749, -0.0, 3.958994], [2.812751, 2.8215, 3.958994], [2.875083, -0.258278, 1.966642], [-0.062331, 2.563222, 1.992352], [2.75042, 0.258278, 5.951347], [0.044834, 3.079778, 5.925636]]}}], "superlattice": {"thicknesses_A": {"CaHf₀.₅Sn₀.₅O₃": 21.8, "Sr₀.₅Pb₀.₅Sn₀.₂₅Ge₀.₇₅O₃": 24.7}, "atoms_held": [1, 3, 6, 8, 11, 14, 17, 20, 23, 26, 29, 31, 34, 36, 39, 42, 45, 48, 51, 53, 56, 59, 63, 66, 70, 73, 76, 79, 82, 85, 89, 92, 95, 98, 102, 105, 108, 111, 115, 118], "structure_before_relaxing_A": {"symbols": ["O", "O", "O", "O", "O", "O", "O", "O", "O", "O", "O", "O", "O", "O", "O", "O", "O", "O", "O", "O", "O", "O", "O", "O", "O", "O", "O", "O", "O", "O", "O", "O", "O", "Hf", "Hf", "Hf", "Sn", "Sn", "Sn", "Sn", "Sn", "Hf", "Hf", "Hf", "Ca", "Ca", "Ca", "Ca", "Ca", "Ca", "Ca", "Ca", "Ca", "Ca", "Ca", "O", "O", "O", "O", "O", "O", "O", "O", "O", "O", "O", "O", "O", "O", "O", "O", "O", "O", "O", "O", "O", "O", "O", "O", "O", "O", "O", "O", "O", "O", "O", "O", "O", "O", "O", "O", "O", "O", "O", "Sn", "Sn", "Sn", "Ge", "Ge", "Ge", "Ge", "Ge", "Ge", "Ge", "Ge", "Ge", "Ge", "Sr", "Sr", "Sr", "Pb", "Pb", "Pb", "Sr", "Sr", "Sr", "Sr", "Pb", "Pb", "Pb"], "cell": [[5.643, 0.0, 0.0], [0.0, 5.643, 0.0], [-0.045959, -0.000676, 46.5093]], "positions": [[1.098574, 1.680778, 46.083166], [1.127036, 1.681454, 7.491855], [1.109539, 1.681454, 15.409844], [3.9337, 1.142487, 8.329192], [3.916203, 1.142487, 16.247181], [1.645844, 4.499837, 46.098097], [1.674306, 4.500513, 7.506786], [1.656809, 4.500513, 15.424775], [4.480969, 3.961546, 8.344123], [4.463472, 3.961546, 16.262112], [0.567192, 0.202986, 1.988811], [0.549695, 0.202986, 9.9068], [0.532198, 0.202986, 17.824789], [2.245559, 3.024486, 1.970184], [2.228062, 3.024486, 9.888173], [2.210565, 3.024486, 17.806162], [1.120948, 1.679013, 4.370197], [1.103451, 1.679013, 12.288186], [1.085954, 1.679013, 20.206175], [3.957285, 1.140046, 3.53286], [3.939788, 1.140046, 11.450849], [3.922291, 1.140046, 19.368838], [1.668218, 4.502954, 4.385128], [1.650721, 4.502954, 12.303117], [1.633224, 4.502954, 20.221106], [4.504555, 3.963987, 3.547792], [4.487058, 3.963987, 11.465781], [4.469561, 3.963987, 19.38377], [5.05831, 5.440014, 5.929178], [5.040813, 5.440014, 13.847167], [3.379944, 2.618514, 5.947805], [3.362447, 2.618514, 13.865794], [3.34495, 2.618514, 21.783783], [0.0, -0.0, 0.0], [5.625503, -0.0, 7.917989], [5.608006, -0.0, 15.835978], [2.804003, 2.8215, 7.917989], [2.786506, 2.8215, 15.835978], [5.634251, -0.0, 3.958994], [5.616754, -0.0, 11.876983], [5.599257, -0.0, 19.794972], [2.812751, 2.8215, 3.958994], [2.795254, 2.8215, 11.876983], [2.777757, 2.8215, 19.794972], [2.875083, 5.384722, 1.966642], [2.857586, 5.384722, 9.884631], [2.840089, 5.384722, 17.80262], [5.580669, 2.563222, 1.992352], [5.563172, 2.563222, 9.910341], [5.545675, 2.563222, 17.82833], [2.75042, 0.258278, 5.951347], [2.732923, 0.258278, 13.869336], [0.044834, 3.079778, 5.925636], [0.027337, 3.079778, 13.843625], [0.00984, 3.079778, 21.761614], [1.449623, 1.4382, 23.526636], [1.450287, 1.437992, 31.137353], [1.450951, 1.437784, 38.74807], [4.096974, 1.437657, 23.826734], [4.097638, 1.437449, 31.437451], [4.098302, 1.437241, 39.048168], [4.144925, 1.437709, 0.149585], [1.450125, 4.205239, 23.527564], [1.450789, 4.205031, 31.138281], [1.451453, 4.204823, 38.748998], [4.097475, 4.204696, 23.827663], [4.098139, 4.204488, 31.43838], [4.098803, 4.20428, 39.049097], [4.145426, 4.204748, 0.150514], [0.175461, 0.000439, 25.679997], [0.176125, 0.000231, 33.290714], [0.176789, 2.3e-05, 40.901431], [2.576223, 2.820625, 25.618165], [2.576887, 2.820417, 33.228882], [2.577551, 2.820209, 40.839599], [1.377199, 1.400883, 27.637755], [1.377863, 1.400675, 35.248472], [1.378527, 1.400467, 42.859189], [4.17094, 1.401041, 27.328126], [4.171604, 1.400833, 34.938843], [4.172268, 1.400625, 42.54956], [1.376822, 4.241647, 27.636889], [1.377486, 4.241439, 35.247606], [1.37815, 4.241231, 42.858323], [4.170563, 4.241805, 27.327261], [4.171227, 4.241597, 34.937978], [4.171891, 4.241389, 42.548695], [5.371638, 5.642457, 21.674301], [5.372302, 5.642249, 29.285018], [5.372966, 5.642041, 36.895735], [5.37363, 5.641833, 44.506452], [2.971539, 2.822063, 29.34685], [2.972203, 2.821855, 36.957567], [2.972867, 2.821647, 44.568284], [5.595049, -5.2e-05, 23.677149], [5.595713, -0.00026, 31.287866], [5.596377, -0.000468, 38.898583], [2.773549, 2.821448, 23.677149], [2.774213, 2.82124, 31.287866], [2.774877, 2.821032, 38.898583], [2.8215, 2.8215, -0.0], [5.595381, -0.000156, 27.482508], [5.596045, -0.000364, 35.093225], [5.596709, -0.000572, 42.703942], [2.773881, 2.821344, 27.482508], [2.774545, 2.821136, 35.093225], [2.775209, 2.820928, 42.703942], [2.753881, 5.8e-05, 25.618788], [2.754545, -0.00015, 33.229505], [2.755209, -0.000358, 40.840222], [5.539853, 2.821478, 25.65545], [5.540517, 2.82127, 33.266167], [5.541181, 2.821062, 40.876884], [2.793217, -0.000162, 21.73551], [2.793881, -0.00037, 29.346227], [2.794545, 5.642422, 36.956944], [2.795209, 5.642214, 44.567661], [0.007909, 2.82121, 29.309565], [0.008573, 2.821002, 36.920282], [0.009237, 2.820794, 44.530999]]}, "structure_after_relaxing_A": {"symbols": ["O", "O", "O", "O", "O", "O", "O", "O", "O", "O", "O", "O", "O", "O", "O", "O", "O", "O", "O", "O", "O", "O", "O", "O", "O", "O", "O", "O", "O", "O", "O", "O", "O", "Hf", "Hf", "Hf", "Sn", "Sn", "Sn", "Sn", "Sn", "Hf", "Hf", "Hf", "Ca", "Ca", "Ca", "Ca", "Ca", "Ca", "Ca", "Ca", "Ca", "Ca", "Ca", "O", "O", "O", "O", "O", "O", "O", "O", "O", "O", "O", "O", "O", "O", "O", "O", "O", "O", "O", "O", "O", "O", "O", "O", "O", "O", "O", "O", "O", "O", "O", "O", "O", "O", "O", "O", "O", "O", "O", "Sn", "Sn", "Sn", "Ge", "Ge", "Ge", "Ge", "Ge", "Ge", "Ge", "Ge", "Ge", "Ge", "Sr", "Sr", "Sr", "Pb", "Pb", "Pb", "Sr", "Sr", "Sr", "Sr", "Pb", "Pb", "Pb"], "cell": [[5.643, 0.0, 0.0], [0.0, 5.643, 0.0], [-0.045959, -0.000676, 46.5093]], "positions": [[1.365556, 1.554827, 46.317903], [1.127036, 1.681454, 7.491855], [1.113312, 1.68379, 15.386992], [3.9337, 1.142487, 8.329192], [3.910325, 1.143188, 16.244974], [1.519562, 4.296314, 46.36783], [1.674306, 4.500513, 7.506786], [1.655522, 4.502804, 15.431172], [4.480969, 3.961546, 8.344123], [4.464974, 3.969285, 16.268318], [0.484926, 0.188212, 2.012138], [0.549695, 0.202986, 9.9068], [0.525643, 0.249898, 17.797112], [2.367001, 2.932606, 1.918595], [2.228062, 3.024486, 9.888173], [2.225545, 3.003092, 17.796051], [1.114164, 1.678074, 4.34642], [1.103451, 1.679013, 12.288186], [1.034259, 1.746591, 20.178269], [3.914872, 1.086715, 3.561286], [3.939788, 1.140046, 11.450849], [3.916308, 1.156568, 19.430156], [1.673931, 4.499563, 4.332589], [1.650721, 4.502954, 12.303117], [1.646359, 4.541579, 20.043572], [4.543911, 3.919727, 3.554977], [4.487058, 3.963987, 11.465781], [4.44973, 4.000229, 19.415747], [5.056665, 5.428692, 5.935177], [5.040813, 5.440014, 13.847167], [3.375002, 2.617435, 5.939095], [3.362447, 2.618514, 13.865794], [3.183715, 2.815695, 21.846399], [-0.005621, -0.035711, 0.059702], [5.625503, 0.0, 7.917989], [5.604063, 0.014705, 15.823343], [2.804003, 2.8215, 7.917989], [2.788983, 2.823221, 15.830693], [5.611699, -0.002235, 3.977698], [5.616754, 0.0, 11.876983], [5.621748, 0.023458, 19.746596], [2.83053, 2.816758, 3.939486], [2.795254, 2.8215, 11.876983], [2.746861, 2.83292, 19.791599], [2.814919, 5.453197, 1.911049], [2.857586, 5.384722, 9.884631], [2.832503, 5.38445, 17.812671], [5.616725, 2.617982, 1.918947], [5.563172, 2.563222, 9.910341], [5.54808, 2.600902, 17.847398], [2.744021, 0.25762, 5.928587], [2.732923, 0.258278, 13.869336], [0.04663, 3.070173, 5.911811], [0.027337, 3.079778, 13.843625], [-0.035067, 3.026512, 21.86736], [1.317378, 1.592184, 23.397855], [1.450287, 1.437992, 31.137353], [1.408923, 1.479001, 38.809441], [4.035107, 1.399992, 23.932692], [4.097638, 1.437449, 31.437451], [4.07052, 1.41476, 39.010472], [4.069853, 1.394866, 0.336586], [1.491783, 4.274618, 23.443156], [1.450789, 4.205031, 31.138281], [1.459912, 4.227234, 38.790959], [4.182487, 4.155862, 23.936549], [4.098139, 4.204488, 31.43838], [4.095587, 4.216246, 39.012285], [4.235274, 4.121903, 0.364689], [0.277761, 0.112671, 25.69455], [0.176125, 0.000231, 33.290714], [0.123442, 0.124185, 40.922294], [2.516461, 2.9037, 25.616095], [2.576887, 2.820417, 33.228882], [2.608256, 2.84315, 40.836341], [1.334225, 1.372717, 27.695854], [1.377863, 1.400675, 35.248472], [1.526583, 1.607982, 42.860958], [4.042998, 1.559074, 27.334962], [4.171604, 1.400833, 34.938843], [4.237789, 1.398352, 42.566679], [1.505401, 4.257343, 27.673332], [1.377486, 4.241439, 35.247606], [1.230036, 4.401583, 42.844994], [4.327238, 4.372947, 27.338243], [4.171227, 4.241597, 34.937978], [4.018589, 4.296228, 42.567197], [5.227778, 5.464044, 21.74486], [5.386546, 5.743524, 29.284063], [5.372966, 5.642041, 36.895735], [5.338675, 5.741933, 44.526379], [2.988125, 2.835187, 29.366222], [2.972203, 2.821855, 36.957567], [3.02112, 2.911863, 44.625929], [5.602802, 0.037196, 23.700557], [5.595713, -0.00026, 31.287866], [5.576768, -0.014882, 38.905424], [2.759764, 2.859156, 23.688803], [2.774213, 2.82124, 31.287866], [2.828707, 2.827016, 38.906033], [2.818523, 2.817565, 0.084347], [5.741879, -0.143897, 27.496663], [5.596045, -0.000364, 35.093225], [5.436885, -0.146312, 42.718577], [2.627321, 2.709232, 27.493666], [2.774545, 2.821136, 35.093225], [2.965797, 2.736378, 42.736654], [2.824425, -0.062516, 25.668266], [2.754545, -0.00015, 33.229505], [2.709443, -0.024995, 40.817928], [5.394147, 2.767309, 25.665464], [5.540517, 2.82127, 33.266167], [5.818159, 2.704101, 40.87244], [2.771857, 0.136932, 21.825801], [2.83326, -0.038365, 29.385401], [2.794545, 5.642422, 36.956944], [2.729242, 5.643377, 44.561685], [-0.162108, 2.717277, 29.330847], [0.008573, 2.821002, 36.920282], [0.194144, 2.760472, 44.536093]]}}, "run_times": ["r²SCAN relaxation of a strained layer in the DFT code, 4 runs (20 atoms): 45 to 94 s each on 16 vCPUs (AMD EPYC, Intel Xeon).", "r²SCAN bands and permittivity of a strained layer in the DFT code, 2 runs (20 atoms): 93 to 241 s each on 16 vCPUs (AMD EPYC, Intel Xeon).", "r²SCAN, HSE06, dielectric-dependent hybrid and spin–orbit levels of a strained layer in the DFT code, 2 runs (20 atoms): 155 to 542 s each on 16 vCPUs (AMD EPYC, Intel Xeon).", "r²SCAN relaxation of the superlattice (120 atoms): 649 s on 16 vCPUs (Intel Xeon)."]}